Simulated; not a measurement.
{"formula": "Y3Ni19B10", "space_group": "C2/m", "property": "relaxed structure and formation energy", "method": {"name": "r²SCAN", "program": "dft", "known_error": "On alloys and other crystals with few anions or none in our tests, it missed measured formation enthalpies by 0.05 eV per atom and volumes by 1.5% on average. Its competing phases and elements may have used one too. Put on one zero, their energies agreed within 0.13 meV per atom in nine of ten, but about one magnetic run in fifty ended in another state."}, "notes": ["A learned potential took the relaxation's first steps, and DFT finished it. No distortion of lower symmetry was looked for, except any that an order of spins or orbitals brings, so the crystal may be unstable against one.", "The hull is built from a list of measured and predicted phases of these elements, in the same method. Most of those were relaxed by a learned potential and then loosely by DFT, which in a few left the potential's cell as it was.", "In our tests the cohesive energies of 22 transition metals missed by 0.4 eV per atom on average, and a compound carries its elements' errors in proportion.", "The states at the Fermi level are averaged over about 0.1 eV.", "A label such as Y1 counts that element's sites, in the structure's order.", "Our list of phases has no other structure of this formula, so none was compared."], "values": {"formation_energy_eV_per_atom": -0.431, "energy_above_hull_meV_per_atom": 13, "cohesive_energy_eV_per_atom": 5.51, "band_gap_eV": 0.0, "states_at_fermi_level_per_eV_per_atom": 0.51, "unenhanced_sommerfeld_coefficient_mJ_per_K2_per_mol_of_atoms": 1.21, "density_g_per_cm3": 7.63, "volume_Å3_per_atom": 10.14, "magnetic_order": "none", "dimensions_of_bonding": 3, "is_polar": false, "nearest_neighbours_Å": {"B–B": 1.8, "Ni–B": 2.02, "Y–Ni": 2.76, "Y–B": 2.77}, "neighbours": {"Y1": "14 Ni at 2.76 to 2.87 Å", "Y2": "6 B (2 at 2.77, 2 at 2.85 and 2 at 2.91 Å), 14 Ni at 2.80 to 3.13 Å and 1 Y at 3.55 Å [1 more Ni at 3.53 Å]", "Ni1": "4 B at 2.25 Å, 8 Ni (2 at 2.39, 4 at 2.54 and 2 at 2.77 Å) and 2 Y at 2.87 Å", "Ni2": "4 B (2 at 2.08 and 2 at 2.28 Å), 4 Ni (1 at 2.39, 2 at 2.40 and 1 at 2.49 Å) and 2 Y at 2.76 and 2.83 Å", "Ni3 and Ni4": "4 B at 2.02 to 2.12 Å, 7 Ni at 2.42 to 2.77 Å and 2 Y at 2.80 to 3.13 Å", "Ni5": "3 B (1 at 2.06, 1 at 2.08 and 1 at 2.15 Å), 7 Ni at 2.39 to 2.83 Å and 3 Y (1 at 2.86, 1 at 2.95 and 1 at 3.04 Å)", "Ni6": "4 B at 2.06 to 2.13 Å, 6 Ni at 2.37 to 2.54 Å and 2 Y at 2.76 and 2.82 Å", "Ni7": "4 B (2 at 2.12, 1 at 2.24 and 1 at 2.33 Å), 7 Ni at 2.37 to 2.62 Å and 2 Y at 2.96 and 3.11 Å", "B1": "6 Ni (2 at 2.04, 2 at 2.06 and 2 at 2.08 Å), 1 B at 2.05 Å and 2 Y at 2.91 Å", "B2": "8 Ni at 2.02 to 2.33 Å and 1 Y at 2.77 Å", "B3": "1 B at 1.80 Å, 7 Ni at 2.08 to 2.24 Å and 1 Y at 2.85 Å"}, "lowest_mixture_of_other_formulas": [{"formula": "YNi12B6", "space_group": "Cmc2_1", "share_of_atoms": 0.693, "formation_energy_eV_per_atom": -0.4, "structure_is_from": "the Materials Project"}, {"formula": "YNi2B2", "space_group": "C2/c", "share_of_atoms": 0.182, "formation_energy_eV_per_atom": -0.594, "structure_is_from": "the Materials Project"}, {"formula": "YNi4B", "space_group": "P6/mmm", "share_of_atoms": 0.125, "formation_energy_eV_per_atom": -0.464, "structure_is_from": "the Materials Project"}], "energy_above_that_mixture_meV_per_atom": 13}, "structure": {"cell": {"a": 13.057, "b": 8.67, "c": 5.731, "beta": 91.44}, "sites": [["Y", "2a", 0, 0, 0], ["Y", "4i", 0.3745, 0, 0.6123], ["Ni", "2c", 0, 0, 0.5], ["Ni", "4i", 0.1625, 0, 0.7012], ["Ni", "4i", 0.1839, 0, 0.2701], ["Ni", "4i", 0.3781, 0, 0.1246], ["Ni", "8j", 0.0299, 0.258, 0.6988], ["Ni", "8j", 0.1281, 0.25, 0.0741], ["Ni", "8j", 0.2183, 0.2634, 0.6986], ["B", "4g", 0, 0.382, 0], ["B", "8j", 0.1181, 0.1817, 0.43], ["B", "8j", 0.2455, 0.1038, 0.9738]], "relaxed_in": "r²SCAN", "before_relaxation": {"source": "a calculated one from the Materials Project", "space_group": "C2/m", "cell": {"a": 13.136, "b": 8.702, "c": 5.771, "beta": 91.26}, "sites": [["Y", "2a", 0, 0, 0], ["Y", "4i", 0.3748, 0, 0.616], ["Ni", "2c", 0, 0, 0.5], ["Ni", "4i", 0.1624, 0, 0.7027], ["Ni", "4i", 0.1821, 0, 0.2708], ["Ni", "4i", 0.3779, 0, 0.1277], ["Ni", "8j", 0.0299, 0.2597, 0.6984], ["Ni", "8j", 0.1274, 0.2494, 0.0726], ["Ni", "8j", 0.2191, 0.2638, 0.6978], ["B", "4g", 0, 0.3846, 0], ["B", "8j", 0.1179, 0.1822, 0.4303], ["B", "8j", 0.246, 0.1042, 0.9757]]}}, "notes_on_the_results": {"notes": ["The formation energy is relative to hcp Y (ferromagnetic in r²SCAN, unlike the real metal; the moments lower it by about 40 meV per atom), ferromagnetic fcc Ni and α-rhombohedral B.", "The relaxed crystal is itself among the listed phases, one from the Materials Project, and the Materials Project or the COD lists a sample in its space group.", "No lower state came from starting with parallel or opposed spins."]}, "run_times": {"relaxation_and_ground_state": ["The learned potential PET-OMat, first guess at the structure, which DFT may not use (32 atoms): 10 s on 4 vCPUs (AMD EPYC).", "r²SCAN single point, 17 runs: from 12 s (32 atoms, 96 k-points, light settings) to 99 s (64 atoms, 48 k-points, spin-polarised, light settings) on 16 vCPUs (AMD EPYC), summing to 11 min.", "r²SCAN relaxation (32 atoms, 120 k-points, 5 steps): 32 s on 16 vCPUs (AMD EPYC).", "r²SCAN single point with band energies (32 atoms, 147 k-points, bands at 206 k-points): 55 s on 16 vCPUs (AMD EPYC).", "Together these used 3.2 vCPU-hours."]}}